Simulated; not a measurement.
{"formula": "MnGa2Se4", "space_group": "P-42m", "property": "magnetic ordering temperature, exchange couplings and magnons", "method": {"name": "r²SCAN+rVV10 fit to collinear orders' energies, with a classical Monte Carlo", "program": "The DFT code and UppASD 6.0.2", "known_error": "On insulators in our tests, it came within a quarter of the measured ordering temperature for 8 of 17, and was mostly too high."}, "notes": ["The couplings are from the energies of collinear orders, with the relaxed crystal held. 14 runs were made, in cells of up to 28 atoms. The k-meshes have 18 to 36 points.", "The magnons are from linear spin-wave theory without anisotropy.", "The Curie–Weiss temperature is much rougher than an ordering temperature, and can have the wrong sign where couplings compete.", "A coupling's neighbours are the number of such pairs that an atom of its first site has, on average.", "With the same couplings, quantum spins S would have mean-field and Curie–Weiss temperatures (S + 1)/S times as large as these classical ones.", "For Cr, Mn, Fe and Ni, r²SCAN's couplings are about 1.2 to 2.2 times too strong (judging by Alaei et al., arXiv:2504.15764). Classical spins order too low, which partly hides that in the temperature.", "The remaining notes are on the crystal's structure and ground state.", "Without a U, the gap in r²SCAN+rVV10 of a compound with moments on an open d shell can be several times too narrow.", "r²SCAN+rVV10 can choose the wrong magnetic order, or give one to a crystal that really has none."], "caution": "The crystal's structure or ground state is in some doubt; see the notes after the results.", "values": {"neel_temperature_K": 39, "mean_field_temperature_K": 48, "curie_weiss_temperature_K": -75, "model_keeps_the_order": true, "magnon_bandwidth_meV": 5.6, "fastest_magnon_speed_km_per_s": 4.4, "slowest_magnon_speed_km_per_s": 3.2, "mean_spins_with_what_they_induce_μB": {"Mn": 5.0}, "chief_couplings": [{"pair": "Mn–Mn", "distance_Å": 5.44, "neighbours": 4, "spins": "opposed", "J_meV": -1.12}, {"pair": "Mn–Mn", "distance_Å": 5.8, "neighbours": 2, "spins": "parallel", "J_meV": -0.82}, {"pair": "Mn–Mn", "distance_Å": 7.7, "neighbours": 4, "spins": "parallel", "J_meV": -0.46}, {"pair": "Mn–Mn", "distance_Å": 7.95, "neighbours": 8, "spins": "opposed", "J_meV": -1.42}]}, "measured": ["Measured on MnGa2Se4 (I-4): Curie-Weiss temperature -23 K (give or take 2, by magnetic susceptibility, on a powder).", "Measured on MnGa2Se4 (I-4): Néel temperature 6.4 K (from the peak in heat capacity, on a single crystal)."], "structure": {"cell": {"a": 5.443, "c": 5.796}, "sites": [["Mn", "1a", 0, 0, 0], ["Ga", "2f", 0.5, 0, 0.5], ["Se", "4n", 0.2687, 0.2687, 0.2469]], "relaxed_in": "r²SCAN+rVV10", "starting_structure": "a calculated one from the Alexandria database"}, "ground_state": {"method": "r²SCAN+rVV10", "program": "dft", "energy_above_hull_meV_per_atom": 11, "magnetic_order": "antiferromagnetic"}, "notes_on_the_results": {"notes": ["They are fitted to E = −Σ J e·e over pairs of unit vectors, so a positive J favours parallel spins. There are 4 couplings, out to 8.0 Å, which take in those of longer bonds. The fit misses the energies by 0.12 meV per spin, where those energies span 16 meV per spin.", "All of one atom's couplings add up to: Mn +12.4 meV. In such a sum each counts as positive where it favours this order. In the model, parallel spins lie 16 meV per spin above this order, with the structure held.", "In the model this order is stable against every small turn, so no spiral, canting or other order lies lower.", "The remaining notes are on the crystal's structure and ground state.", "The crystal lies 11 meV per atom above another structure of this formula, a measured one (COD 7222755) in space group I-4."]}, "run_times": {"this_property": ["r²SCAN+rVV10 single point, 10 runs (14 atoms, spin-polarised): from 14 s (3×3×3 k-mesh) to 26 s (36 k-points) on 4 vCPUs (AMD EPYC), summing to 3.1 min.", "r²SCAN+rVV10 single point, 4 runs (28 atoms, spin-polarised): from 13 s to 19 s (both of those: 18 k-points) on 16 vCPUs (AMD EPYC), summing to 60 s.", "UppASD, classical Heisenberg Monte Carlo temperature scan with the model's ground state and spin waves (2 spins and 18 couplings per cell, supercells of some thousands of spins): 17 s on 16 vCPUs (AMD EPYC).", "Together these used 33 vCPU-minutes."]}}